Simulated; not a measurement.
{"formula": "Mo2BC", "space_group": "Cmcm", "property": "formation and cohesive energy", "units": {"formation energy": "eV per atom", "cohesive energy": "eV per atom"}, "notes": ["These energies are for 0 K, without zero-point motion, and without spin–orbit coupling unless their method names it.", "The starting structure is a calculated one from the Materials Project, with 8 atoms in the primitive cell.", "A method without structure_from relaxed the crystal itself. Its time sums all of its runs on this crystal, with any search of magnetic orders. A method with structure_from starts from that ground state, whose runs its time leaves out, and so does one with relaxed_again_from, which then relaxes the crystal by its own method. Runs on elements and free atoms, which many crystals share, are mostly left out too. Machines differ, so like runs' times can differ severalfold. K-points are counted before symmetry."], "calculated": {"the local density approximation": [{"method": "LDA", "program": "our DFT code", "notes": ["Its PAW files were made for PBE, and in tests two programs' LDA formation energies typically differed by 0.01 eV per atom, and by 0.02 in oxides."], "values": {"formation energy": -0.343}, "vCPU_hours": 0.17, "longest_run": "Our DFT code, LDA single point (16 atoms, 192 k-points, spin-polarised, light settings): 12 s on 4 vCPUs (AMD EPYC)"}], "GGAs": [{"method": "BLYP", "program": "our DFT code", "values": {"formation energy": -0.147}, "vCPU_hours": 0.23, "longest_run": "Our DFT code, BLYP single point (8 atoms, 384 k-points, spin-polarised, light settings): 14 s on 4 vCPUs (AMD EPYC)"}, {"method": "PBE", "program": "our DFT code", "values": {"formation energy": -0.27}, "vCPU_hours": 0.22, "longest_run": "Our DFT code, PBE single point (16 atoms, 192 k-points, spin-polarised, light settings): 18 s on 4 vCPUs (AMD EPYC)"}, {"method": "PBEsol", "program": "our DFT code", "values": {"formation energy": -0.338}, "vCPU_hours": 0.2, "longest_run": "Our DFT code, PBEsol single point (16 atoms, 192 k-points, spin-polarised, light settings): 13 s on 4 vCPUs (AMD EPYC)"}, {"method": "revPBE", "program": "our DFT code", "values": {"formation energy": -0.252}, "vCPU_hours": 0.2, "longest_run": "Our DFT code, revPBE single point (16 atoms, 192 k-points, spin-polarised, light settings): 13 s on 4 vCPUs (AMD EPYC)"}, {"method": "RPBE", "program": "our DFT code", "values": {"formation energy": -0.245}, "vCPU_hours": 0.21, "longest_run": "Our DFT code, RPBE single point (16 atoms, 192 k-points, spin-polarised, light settings): 14 s on 4 vCPUs (AMD EPYC)"}], "GGAs with dispersion forces": [{"method": "BEEF-vdW", "program": "VASP 6.6.1", "values": {"formation energy": -0.255}}, {"method": "optB86b-vdW", "program": "VASP 6.6.1", "values": {"formation energy": -0.308}}, {"method": "optB88-vdW", "program": "VASP 6.6.1", "values": {"formation energy": -0.261}}, {"method": "PBE+D3", "program": "our DFT code", "values": {"formation energy": -0.312}, "vCPU_hours": 0.23, "longest_run": "Our DFT code, PBE+D3 relaxation (8 atoms, 1,056 k-points, 4 steps): 12 s on 16 vCPUs (Intel Xeon)"}, {"method": "rev-vdW-DF2", "program": "VASP 6.6.1", "values": {"formation energy": -0.302}}, {"method": "revPBE+D3", "program": "our DFT code", "values": {"formation energy": -0.342}, "vCPU_hours": 0.2, "longest_run": "Our DFT code, revPBE+D3 single point (16 atoms, 192 k-points, spin-polarised, light settings): 14 s on 4 vCPUs (AMD EPYC)"}, {"method": "rVV10", "program": "VASP 6.6.1", "values": {"formation energy": -0.188}}, {"method": "vdW-DF-cx", "program": "VASP 6.6.1", "values": {"formation energy": -0.338}}, {"method": "vdW-DF2", "program": "VASP 6.6.1", "values": {"formation energy": -0.088}}, {"method": "vdW-DF3-opt2", "program": "VASP 6.6.1", "values": {"formation energy": -0.307}}], "meta-GGAs": [{"method": "LAK", "program": "VASP 6.6.1", "values": {"formation energy": -0.214}}, {"method": "MS2", "program": "VASP 6.6.1", "values": {"formation energy": -0.193}}, {"method": "revTPSS", "program": "VASP 6.6.1", "notes": ["In our tests this functional took one or more elements, which it isn't run on, to energies that seem too low by over 0.1 eV per atom. A compound could do the same."], "values": {"formation energy": -0.345}}, {"method": "r²SCAN", "program": "our DFT code", "values": {"formation energy": -0.279, "cohesive energy": 6.55}, "vCPU_hours": 0.26, "longest_run": "Our DFT code, r²SCAN single point (16 atoms, 240 k-points, spin-polarised, light settings): 32 s on 4 vCPUs (AMD EPYC 9R45)"}, {"method": "r²SCAN", "program": "VASP 6.6.1", "values": {"formation energy": -0.282, "cohesive energy": 6.53}}, {"method": "r²SCAN+D3", "program": "our DFT code", "values": {"formation energy": -0.299}, "vCPU_hours": 0.38, "longest_run": "Our DFT code, r²SCAN+D3 single point (16 atoms, 240 k-points, spin-polarised, light settings): 30 s on 16 vCPUs (Intel Xeon)"}, {"method": "r²SCAN+D4", "program": "our DFT code", "values": {"formation energy": -0.318}, "vCPU_hours": 0.33, "longest_run": "Our DFT code, r²SCAN+D4 single point (8 atoms, 384 k-points, spin-polarised, light settings): 22 s on 4 vCPUs (AMD EPYC)"}, {"method": "r²SCAN+rVV10", "program": "our DFT code", "values": {"formation energy": -0.299, "cohesive energy": 6.8}, "vCPU_hours": 0.38, "longest_run": "Our DFT code, r²SCAN+rVV10 single point (8 atoms, 384 k-points, spin-polarised, light settings): 23 s on 4 vCPUs (AMD EPYC)"}, {"method": "SCAN", "program": "VASP 6.6.1", "values": {"formation energy": -0.219}}], "hybrid functionals": [{"method": "B3LYP", "program": "our DFT code", "values": {"formation energy": -0.157}, "vCPU_hours": 2.5, "longest_run": "Our DFT code, B3LYP single point (8 atoms, 160 k-points, spin-polarised): 3.5 min on 16 vCPUs (AMD EPYC)"}, {"method": "HSE06", "program": "our DFT code", "values": {"formation energy": -0.28}, "vCPU_hours": 1.2, "longest_run": "Our DFT code, HSE06 relaxation (8 atoms, 160 k-points, 6 steps): 1.8 min on 16 vCPUs (AMD EPYC)"}, {"method": "HSE06+D3", "program": "our DFT code", "values": {"formation energy": -0.32}, "vCPU_hours": 1.5, "longest_run": "Our DFT code, HSE06+D3 relaxation (8 atoms, 160 k-points, 6 steps): 96 s on 16 vCPUs (AMD EPYC)"}, {"method": "HSEsol", "program": "our DFT code", "values": {"formation energy": -0.321}, "vCPU_hours": 1.5, "longest_run": "Our DFT code, HSEsol relaxation (8 atoms, 160 k-points, 6 steps): 2.2 min on 16 vCPUs (Intel Xeon)"}, {"method": "PBE0", "program": "our DFT code", "values": {"formation energy": -0.275}, "vCPU_hours": 4.2, "longest_run": "Our DFT code, PBE0 single point (8 atoms, 160 k-points, spin-polarised): 8.7 min on 16 vCPUs (Intel Xeon)"}, {"method": "r²SCAN0", "program": "our DFT code", "values": {"formation energy": -0.269}, "vCPU_hours": 2.2, "longest_run": "Our DFT code, r²SCAN0 single point (8 atoms, 160 k-points, spin-polarised): 3.2 min on 16 vCPUs (AMD EPYC)"}, {"method": "r²SCANh", "program": "our DFT code", "values": {"formation energy": -0.277}, "vCPU_hours": 1.8, "longest_run": "Our DFT code, r²SCANh single point (8 atoms, 160 k-points, spin-polarised): 2.2 min on 16 vCPUs (Intel Xeon)"}]}, "without_a_value": [{"methods": ["AM05 in VASP"], "why": "It ran, and gave no value of this that we count. Its report says: Elemental C couldn't be calculated in AM05, so there is no formation energy."}, {"methods": ["PBE+U in our DFT code"], "why": "Our set-up doesn't run it: PBE+U's Hubbard U and elements' energies were fitted to oxides, and don't hold in an alloy."}, {"methods": ["OFR2 in VASP"], "why": "Our set-up doesn't run it."}]}